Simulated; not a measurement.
{"formula": "Na5AmNbP4", "space_group": "Cc", "property": "magnetic ground state among collinear orders", "method": {"name": "r²SCAN", "program": "dft", "known_error": "On compounds of Ce, Yb and the actinides in our tests, it told rightly whether a magnet has a net moment or is an antiferromagnet in 29 of 41, and gave moments to 30 of 43 that have no magnetic order."}, "notes": ["The moments are spins alone, and a site's is that within a sphere whose radius is about 0.4 of its atom's shortest bond.", "A label such as P1 counts that element's sites, in the structure's order.", "The values with spin–orbit coupling rest on a further run, with no atom moved and the spins started along c. All the others leave it out.", "Nearly all the compounds of Am from which the hull is built are copies of like elements' compounds, so a missing competing phase is likelier than usual.", "A partly filled 5f shell has several states in r²SCAN, and a calculation can end in one that is up to 0.1 eV per atom above the lowest, with another gap and another ranking of the magnetic orders. In our tests against measurement, r²SCAN bound trivalent americium too weakly, by about 0.8 eV for each Am atom, and tetravalent by 0.4. So it can make americium divalent where it really isn't.", "The moments on americium are the spins alone, without the orbital moment. In trivalent americium, the usual kind, the orbital moment cancels the spin, so americium may really have no moment.", "With spin–orbit coupling a gap in r²SCAN is usually too narrow, so it needn't be nearer the real one than the gap without."], "caution": "Some of these results are doubtful; see the notes after them.", "structure": {"cell": {"a": 9.231, "b": 16.073, "c": 7.222, "beta": 91.62}, "sites": [["Na", "4a", 0, 0.0339, 0], ["Na", "4a", 0.0106, 0.361, 0.3354], ["Na", "4a", 0.2266, 0.4307, 0.803], ["Na", "4a", 0.2893, 0.0699, 0.3503], ["Na", "4a", 0.3013, 0.2658, 0.5001], ["Am", "4a", 0.2088, 0.2359, 0.0094], ["Nb", "4a", 0.0064, 0.1651, 0.6097], ["P", "4a", 0.0013, 0.3065, 0.723], ["P", "4a", 0.0108, 0.1717, 0.2781], ["P", "4a", 0.2173, 0.0985, 0.7364], ["P", "4a", 0.287, 0.402, 0.1973]], "relaxed_in": "r²SCAN", "starting_structure": "a guess, made by putting other elements into another crystal's structure, with its cell estimated from like compounds, by learned potentials and a fit to DFT's volumes"}, "values": {"magnetic_order": "ferromagnetic", "kind_of_order_is_decided_in_this_method": false, "net_moment_μB_per_formula_unit": 7.0, "magnetisation_T": 0.3, "site_moments_μB": {"Am": 6.36, "Nb": 0.11, "P1": -0.04, "P2": -0.03}, "with_spin_orbit": {"sizes_of_spin_moments_μB": {"Am": 6.14}, "net_spin_moment_μB_per_formula_unit": 6.85}, "without_it_on_the_same_k_points": {"sizes_of_spin_moments_μB": {"Am": 6.36}, "net_spin_moment_μB_per_formula_unit": 7.0}, "list_of_orders": [{"order": "parallel spins", "energy_meV_per_magnetic_atom": 0}, {"order": "spins opposed in none of the Am–Am pairs at 5.80 Å, none at 5.96 Å and all at 8.40 Å", "energy_meV_per_magnetic_atom": 0.4}, {"order": "spins opposed in none of the Am–Am pairs at 5.80 Å, half at 5.96 Å and 1/4 at 8.40 Å", "energy_meV_per_magnetic_atom": 4.5}, {"order": "spins opposed in half of the Am–Am pairs at 5.80 Å, half at 5.96 Å and none at 8.40 Å", "energy_meV_per_magnetic_atom": 5.0}, {"order": "spins opposed in all of the Am–Am pairs at 5.80 Å, none at 5.96 Å and half at 8.40 Å", "energy_meV_per_magnetic_atom": 8.9}]}, "ground_state": {"method": "r²SCAN", "program": "dft", "energy_above_hull_meV_per_atom": 22}, "notes_on_the_results": {"notes": ["By their coarse meshes of k-points, the list's energies can be several meV off.", "The magnetic order is undecided, since the lowest states are too close to rank with confidence. One of them has opposed spins and no net moment, and the values are for another.", "This is the lowest state found from ten collinear starts. The list's distances and energies, per Am, are from rougher runs with fewer k-points, on the structure relaxed from parallel spins. With the full k-points, and relaxed only where that promised a gain, the best other state lies 0.5 meV per Am higher. The gap depends on the order: in r²SCAN and on the same k-points, another state, with opposed spins and no net moment, has a gap that is 0.07 eV wider. The list leaves out further states, from +5.2 up.", "In r²SCAN, a gap as narrow as this crystal's is often half the real one, or less."]}}